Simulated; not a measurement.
{"material": "amorphous Ti₅₈La₂₂Ge₂₀ oxide", "family": "optical oxide films and glasses", "design": {"base": "Ti", "second": "La", "second_percent": 22, "third": "Ge", "third_percent": 20, "fourth": null, "fourth_percent": 0}, "nominal_atomic_percent": {"Ge": 6.92, "La": 7.61, "O": 65.4, "Ti": 20.07}, "method": "One cell of this glass, which learned potentials quenched from the melt and DFT then relaxed. One cell's values scatter about the glass's. Springs kept the hot anions from pairing. So fast a quench leaves more disorder than a real glass has, and the composition may really crystallise or unmix. VASP then calculated the cells in r²SCAN+rVV10 at one k-point, without spin. A cell counts as relaxed if no force is over 0.15 eV/Å. A learned potential proposes how the ions follow a strain or a field, and directions in which it slides are pinned. That can leave one cell's modulus a fifth too high. The moduli are Voigt's averages, an upper bound. Neighbours are counted within 1.32 times the cation's usual distance to its three nearest anions, and their means are over the cations. The mean bond length averages each kind of bond's median. The formation energy is from the elements' crystals and molecules, whose runs had their own cutoff and k-meshes, with no correction. The electrons' responses are plain r²SCAN's. The spectrum is of independent electrons on a finer mesh, with the empty bands raised by HSE06's shift. Tauc's line is fitted where α is 30,000 to 200,000 per cm, and no gap is given where it ends well below the cells' lowest transitions. The index is at 633 nm, from ε∞ in a finite field, with that spectrum's dispersion.", "check_against_measurements": {"summary": "Against measurements on dense films and bulk glasses of oxides and oxynitrides, this method's mean error, and its root-mean-square error in a change, were: density 1% low and 5% (45 cases); Young's modulus 18% low and 21% (29 cases); index 1% high and 3% (34 cases); dielectric constant κ 3% low and 37% (76 cases); Tauc gap 13% low and 23% (31 cases, and 1 with no value). Over amorphous materials of all sorts, they were 1% high and 2% for 50 bond lengths, and 1% high and 13% for 53 coordination numbers. No formation energy or thermal conductivity was compared.", "properties": {"density": {"bar": "met", "least_change_taken_as_resolved": "12%"}, "Young's modulus": {"bar": "missed, with an error in a change of 21% (23% among films), against a bar of 11% and 64% for predicting no change", "least_change_taken_as_resolved": "26%"}, "refractive index": {"bar": "missed, with an error in a change of 4.1% among films, against a bar of 3.5% and 19% for predicting no change", "least_change_taken_as_resolved": "7%"}, "dielectric constant κ": {"bar": "missed, with an error in a change of 37% (45% among films), against a bar of 15% and 90% for predicting no change", "least_change_taken_as_resolved": "57%"}, "Tauc gap": {"bar": "missed, with an error in a change of 23%, against a bar of 9% and 39% for predicting no change", "least_change_taken_as_resolved": "26%"}, "mean bond length": {"bar": "missed, with an error in a change of 2.7% among films, against a bar of 2% and 22% for predicting no change", "least_change_taken_as_resolved": "4%"}, "mean coordination number": {"bar": "missed, with an error in a change of 13% (15% among films), against a bar of 10% and 69% for predicting no change", "least_change_taken_as_resolved": "17%"}}}, "atoms_in_the_cell": {"Ge": 7, "La": 8, "O": 66, "Ti": 20}, "density_g_per_cm3": 4.66, "youngs_modulus_gpa": 78.427, "mean_coordination": 5.686, "mean_bond_length_angstrom": 2.085, "formation_energy_ev_per_atom": -3.136, "static_dielectric_constant": 22.517, "refractive_index": 2.135, "tauc_gap_ev": 4.438, "bulk_modulus_gpa": 72.07, "shear_modulus_gpa": 29.738, "electronic_dielectric_constant": 4.361, "hse06_gap_between_levels_at_gamma_ev": 4.479, "failures": [], "structure_from_the_learned_potential": {"cubic_cell_side_angstrom": 10.905, "positions_angstrom": {"Ge": [[10.693, 3.771, 7.642], [1.859, 5.881, 3.994], [2.293, 10.221, 0.259], [5.239, 3.274, 9.109], [6.673, 10.824, 6.928], [7.873, 8.215, 5.799], [8.078, 9.78, 3.164]], "La": [[3.82, 10.809, 4.725], [2.309, 5.904, 7.954], [7.427, 3.79, 6.026], [9.809, 3.989, 2.851], [5.703, 7.646, 8.546], [9.785, 0.659, 5.839], [3.72, 2.068, 1.265], [6.526, 10.731, 10.902]], "O": [[8.755, 7.071, 6.776], [8.563, 2.418, 4.492], [0.323, 1.803, 3.495], [2.491, 3.903, 0.441], [1.867, 9.611, 6.09], [4.699, 4.01, 2.438], [6.061, 10.188, 8.5], [6.999, 0.162, 3.681], [4.217, 6.194, 9.519], [1.323, 7.265, 3.044], [1.381, 6.68, 5.498], [3.523, 8.31, 4.338], [3.16, 2.238, 3.608], [7.561, 1.398, 6.805], [2.451, 8.713, 1.072], [10.643, 3.012, 0.54], [1.093, 4.34, 3.846], [8.143, 9.793, 6.526], [10.275, 0.192, 0.722], [2.934, 3.667, 5.727], [10.445, 8.38, 5.201], [3.784, 3.658, 8.216], [5.556, 7.63, 2.797], [7.398, 4.054, 2.794], [9.64, 10.496, 3.476], [10.828, 7.891, 0.369], [1.812, 0.603, 1.351], [2.519, 1.104, 8.539], [4.284, 10.099, 2.441], [7.663, 6.433, 9.452], [8.372, 6.833, 1.143], [8.646, 1.808, 1.982], [10.623, 10.539, 7.964], [5.582, 10.1, 5.819], [5.888, 5.773, 0.848], [3.872, 10.843, 10.636], [7.588, 9.357, 1.575], [3.564, 5.681, 4.09], [8.928, 8.912, 9.774], [1.826, 6.071, 10.362], [0.387, 5.413, 1.431], [0.033, 5.439, 7.203], [5.61, 5.087, 5.155], [7.964, 8.286, 4.063], [6.289, 7.553, 6.105], [4.933, 3.772, 10.768], [6.547, 4.155, 8.374], [5.396, 1.576, 9.482], [9.001, 3.677, 8.058], [6.112, 1.972, 1.611], [7.846, 3.588, 0.002], [1.041, 7.904, 8.087], [3.416, 9.435, 8.358], [4.477, 1.238, 6.993], [4.024, 6.845, 6.731], [5.792, 2.555, 4.534], [0.018, 2.754, 6.259], [8.672, 0.774, 9.832], [3.349, 6.564, 1.512], [1.114, 10.022, 9.903], [5.847, 8.42, 10.849], [0.99, 3.708, 8.905], [1.305, 10.028, 3.483], [9.451, 5.353, 4.798], [9.894, 5.413, 10.016], [2.023, 1.273, 5.807]], "Ti": [[8.188, 4.692, 9.467], [4.096, 0.175, 8.682], [9.272, 7.155, 10.544], [1.699, 2.638, 4.646], [1.476, 9.537, 7.96], [6.601, 7.474, 1.289], [10.252, 6.516, 5.858], [3.825, 5.432, 0.203], [1.232, 8.607, 4.716], [3.873, 8.372, 2.498], [7.149, 1.946, 3.317], [3.029, 2.249, 7.167], [0.26, 0.269, 2.51], [4.46, 3.874, 4.228], [0.822, 4.413, 10.778], [6.384, 4.012, 1.342], [10.023, 10.318, 9.74], [4.783, 6.863, 5.175], [9.296, 1.827, 0.363], [1.327, 7.02, 1.038]]}}, "structure_relaxed_by_dft": {"cubic_cell_side_angstrom": 10.898, "positions_angstrom": {"Ge": [[10.676, 3.77, 7.64], [1.848, 5.88, 3.981], [2.3, 10.216, 0.253], [5.226, 3.284, 9.102], [6.682, 10.821, 6.908], [7.878, 8.2, 5.785], [8.08, 9.763, 3.16]], "La": [[3.8, 10.809, 4.731], [2.312, 5.874, 7.948], [7.425, 3.79, 6.022], [9.798, 3.987, 2.848], [5.673, 7.643, 8.529], [9.789, 0.666, 5.817], [3.728, 2.055, 1.276], [6.548, 10.73, 10.865]], "O": [[8.742, 7.056, 6.784], [8.56, 2.432, 4.487], [0.313, 1.795, 3.516], [2.49, 3.894, 0.452], [1.89, 9.599, 6.09], [4.687, 4.013, 2.432], [6.058, 10.182, 8.48], [7.023, 0.162, 3.703], [4.215, 6.181, 9.524], [1.291, 7.263, 3.037], [1.387, 6.679, 5.496], [3.513, 8.294, 4.325], [3.162, 2.236, 3.613], [7.57, 1.407, 6.8], [2.456, 8.701, 1.061], [10.647, 3.005, 0.555], [1.097, 4.328, 3.829], [8.147, 9.784, 6.504], [10.272, 0.173, 0.729], [2.918, 3.661, 5.734], [10.442, 8.386, 5.216], [3.762, 3.658, 8.21], [5.553, 7.645, 2.778], [7.396, 4.057, 2.794], [9.652, 10.474, 3.459], [10.822, 7.896, 0.34], [1.807, 0.604, 1.349], [2.512, 1.094, 8.547], [4.258, 10.12, 2.449], [7.653, 6.442, 9.445], [8.376, 6.836, 1.136], [8.639, 1.796, 1.983], [10.623, 10.518, 7.941], [5.576, 10.111, 5.799], [5.885, 5.777, 0.859], [3.884, 10.835, 10.631], [7.582, 9.354, 1.565], [3.557, 5.673, 4.094], [8.902, 8.916, 9.756], [1.824, 6.062, 10.357], [0.38, 5.411, 1.427], [0.031, 5.442, 7.21], [5.599, 5.083, 5.16], [7.976, 8.255, 4.044], [6.278, 7.561, 6.082], [4.93, 3.775, 10.765], [6.533, 4.17, 8.364], [5.386, 1.581, 9.475], [8.985, 3.674, 8.053], [6.11, 1.966, 1.618], [7.835, 3.616, 0.02], [1.032, 7.883, 8.08], [3.42, 9.424, 8.37], [4.457, 1.242, 6.993], [4.019, 6.848, 6.739], [5.787, 2.556, 4.527], [0.021, 2.758, 6.254], [8.684, 0.778, 9.823], [3.329, 6.548, 1.534], [1.117, 10.021, 9.889], [5.831, 8.423, 10.837], [0.986, 3.696, 8.906], [1.326, 10.027, 3.501], [9.47, 5.361, 4.799], [9.883, 5.406, 10.007], [2.006, 1.26, 5.811]], "Ti": [[8.184, 4.696, 9.467], [4.1, 0.179, 8.676], [9.257, 7.158, 10.522], [1.697, 2.64, 4.647], [1.486, 9.513, 7.953], [6.603, 7.482, 1.275], [10.253, 6.521, 5.868], [3.808, 5.425, 0.217], [1.239, 8.599, 4.721], [3.877, 8.386, 2.492], [7.144, 1.942, 3.32], [2.996, 2.235, 7.173], [0.276, 0.267, 2.521], [4.449, 3.87, 4.221], [0.826, 4.407, 10.777], [6.384, 4.018, 1.34], [10.023, 10.302, 9.711], [4.773, 6.848, 5.178], [9.328, 1.79, 0.379], [1.313, 7.02, 1.036]]}}, "run_times": ["melt and quench on the learned potential PET-MAD-S 1.6 (with VASP's single points, to correct its pressure), 6 runs (96 to 104 atoms): 8,618 to 12,144 s each on 4 vCPUs (AMD EPYC).", "r²SCAN+rVV10 relaxation in VASP, 6 runs (96 to 104 atoms): 813 to 2,194 s each on 16 vCPUs (AMD EPYC, Intel Xeon).", "r²SCAN response to a field in VASP, 4 runs (101 to 104 atoms): 1,683 to 4,493 s each on 16 vCPUs (AMD EPYC, Intel Xeon).", "r²SCAN+rVV10 force constants in VASP, 4 runs (101 to 104 atoms): 1,426 to 2,456 s each on 16 vCPUs (AMD EPYC).", "r²SCAN+rVV10 elastic constants in VASP, 6 runs (96 to 104 atoms): 2,284 to 3,742 s each on 16 vCPUs (AMD EPYC).", "HSE06 levels in VASP, 4 runs (101 to 104 atoms): 252 to 479 s each on 16 vCPUs (AMD EPYC, Intel Xeon).", "r²SCAN optical spectrum in VASP, 4 runs (101 to 104 atoms): 757 to 1,482 s each on 16 vCPUs (AMD EPYC)."]}